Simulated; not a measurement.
{"series": "Li through openings in monolayer 1H-MoTe₂", "what_changes": "the opening", "about": "These values are gathered from the members' own records, and the series may have further members that aren't given here. A pair of members is compared in the methods that have both. The methods disagree on it if two put it in opposite orders, each by more than any stated margin, and it's otherwise too close to tell if one is within that margin. Signs are counted likewise. A percentage is null where the mean size is within the margin. Agreement between methods doesn't show that they're right.", "quantities": [{"quantity": "the barrier for one neutral atom to pass through, from where it lands on the upper face (0 where it falls into the opening; a low one can hide a deep trap, as it leaves out the energy to get away), in eV", "methods_and_checks": ["Plane-wave PAW DFT in our DFT code, on a neutral, free-standing sheet. r²SCAN+rVV10 (in TaS₂ and NbS₂, rev-vdW-DF2) relaxed the minima and paths, which the learned potential PET-MAD-S 1.6 proposed, and the other functionals are single points at its structures. The barriers are unchecked, as we found no measured one for a metal's passage through a known opening. Against related measurements, mostly on supported sheets or bulk crystals, r²SCAN+rVV10 missed two of our marks. Taking a top under the free atom's energy plus 0.3 eV as passable, it gave 4 of 5 reported outcomes (3 of them inferred with DFT's help), but not the only one that was blocked, Au at bilayer silica. For K on graphene it gave a binding 46% (0.46 eV) stronger, and a height just over 7% lower, than those on graphite, against marks of 25% and 7%. It met our marks on 6 bond lengths in graphene's holes (1.2% off on average; 4 are EXAFS fits of N-doped carbon powders) and on adatoms' sites and magnetism (5 of 6 right, but not Co's site). The search can miss a lower path or minimum. A second one, with other random starts and twice the effort, moved 5 of 58 random cases' barriers by over 0.1 eV: one down by 0.4 eV (53%), and four up by 8 to 14%. Another learned potential led DFT to a barrier over 0.1 eV lower in 2 of 27 (by 4 to 5%), and to such a deeper minimum in 1 of 28 (by 7% of its binding). Cells about twice as large moved 10 barriers by 0.05 eV on average (1.5% of their mean, but 45% of the smallest), and their binding energies by up to 7%, though the cases that depend most on the k-mesh weren't among them. In 4 cases VASP, on the same structures, differed by up to 0.02 eV in the barrier (at most 8%) and up to 0.13 eV in the binding energy (29% of that one)."], "members": [{"member": "O in place of one Te of the upper face", "r²SCAN+rVV10": 2.78, "HSE06+rVV10": 2.71, "rev-vdW-DF2": 2.82, "RPBE": 2.64}, {"member": "no defect", "r²SCAN+rVV10": 1.5, "HSE06+rVV10": 1.34, "rev-vdW-DF2": 1.48, "RPBE": 1.39}, {"member": "one Mo vacancy", "note": "A trap lies on the path, out of which the atom has to climb about 1.2 eV in r²SCAN+rVV10, more than the barrier from above. In r²SCAN+rVV10 the cell's moment is 5 μB at the upper landing and 3 at the top, so the barrier assumes that the spin changes freely on the way. In r²SCAN+rVV10 the opening holds the atom 1.7 eV more tightly than the perfect sheet does, so getting away costs more than passing.", "r²SCAN+rVV10": 0.48, "HSE06+rVV10": 0.43, "rev-vdW-DF2": 0.36, "RPBE": 0.35}, {"member": "one Te vacancy in the upper face", "r²SCAN+rVV10": 2.46, "HSE06+rVV10": 2.31, "rev-vdW-DF2": 2.52, "RPBE": 2.5}, {"member": "two Te vacancies, one in each face and as close as they can be", "r²SCAN+rVV10": 1.56, "HSE06+rVV10": 1.39, "rev-vdW-DF2": 1.63, "RPBE": 1.55}], "agreement": {"margin": 0.1, "all methods": {"on_each_member's_sign": {"agree": 5, "disagree": 0}, "on_each_pair's_order": {"agree": 9, "disagree": 0, "too_close_to_tell": 1}}, "HSE06+rVV10 against r²SCAN+rVV10": {"on_each_member's_sign": {"agree": 5, "disagree": 0}, "on_each_pair's_order": {"agree": 9, "disagree": 0, "too_close_to_tell": 1}, "mean_difference": -0.12, "mean_absolute_difference_as_percent_of_the_mean_size": 6.8, "mean_absolute_difference_in_changes_between_members_as_percent_of_their_mean_size": 5.9}, "rev-vdW-DF2 against r²SCAN+rVV10": {"on_each_member's_sign": {"agree": 5, "disagree": 0}, "on_each_pair's_order": {"agree": 9, "disagree": 0, "too_close_to_tell": 1}, "mean_difference": 0.006, "mean_absolute_difference_as_percent_of_the_mean_size": 3.5, "mean_absolute_difference_in_changes_between_members_as_percent_of_their_mean_size": 8.3}, "RPBE against r²SCAN+rVV10": {"on_each_member's_sign": {"agree": 5, "disagree": 0}, "on_each_pair's_order": {"agree": 9, "disagree": 0, "too_close_to_tell": 1}, "mean_difference": -0.07, "mean_absolute_difference_as_percent_of_the_mean_size": 4.9, "mean_absolute_difference_in_changes_between_members_as_percent_of_their_mean_size": 8.6}}}, {"quantity": "the atom's binding energy in the deepest minimum that was found at the opening with the sheet's atoms in their places, from the free atom (positive where it binds), in eV", "methods_and_checks": ["Plane-wave PAW DFT in our DFT code, on a neutral, free-standing sheet. r²SCAN+rVV10 (in TaS₂ and NbS₂, rev-vdW-DF2) relaxed the minima and paths, which the learned potential PET-MAD-S 1.6 proposed, and the other functionals are single points at its structures. The barriers are unchecked, as we found no measured one for a metal's passage through a known opening. Against related measurements, mostly on supported sheets or bulk crystals, r²SCAN+rVV10 missed two of our marks. Taking a top under the free atom's energy plus 0.3 eV as passable, it gave 4 of 5 reported outcomes (3 of them inferred with DFT's help), but not the only one that was blocked, Au at bilayer silica. For K on graphene it gave a binding 46% (0.46 eV) stronger, and a height just over 7% lower, than those on graphite, against marks of 25% and 7%. It met our marks on 6 bond lengths in graphene's holes (1.2% off on average; 4 are EXAFS fits of N-doped carbon powders) and on adatoms' sites and magnetism (5 of 6 right, but not Co's site). The search can miss a lower path or minimum. A second one, with other random starts and twice the effort, moved 5 of 58 random cases' barriers by over 0.1 eV: one down by 0.4 eV (53%), and four up by 8 to 14%. Another learned potential led DFT to a barrier over 0.1 eV lower in 2 of 27 (by 4 to 5%), and to such a deeper minimum in 1 of 28 (by 7% of its binding). Cells about twice as large moved 10 barriers by 0.05 eV on average (1.5% of their mean, but 45% of the smallest), and their binding energies by up to 7%, though the cases that depend most on the k-mesh weren't among them. In 4 cases VASP, on the same structures, differed by up to 0.02 eV in the barrier (at most 8%) and up to 0.13 eV in the binding energy (29% of that one)."], "members": [{"member": "O in place of one Te of the upper face", "r²SCAN+rVV10": 2.34, "HSE06+rVV10": 2.56, "rev-vdW-DF2": 2.11, "RPBE": 1.78}, {"member": "no defect", "r²SCAN+rVV10": 1.49, "HSE06+rVV10": 1.6, "rev-vdW-DF2": 1.33, "RPBE": 1.02}, {"member": "one Mo vacancy", "r²SCAN+rVV10": 3.21, "HSE06+rVV10": 3.29, "rev-vdW-DF2": 3.0, "RPBE": 2.87}, {"member": "one Te vacancy in the upper face", "r²SCAN+rVV10": 2.62, "HSE06+rVV10": 2.85, "rev-vdW-DF2": 2.39, "RPBE": 2.19}, {"member": "two Te vacancies, one in each face and as close as they can be", "r²SCAN+rVV10": 2.35, "HSE06+rVV10": 2.54, "rev-vdW-DF2": 2.16, "RPBE": 1.93}], "agreement": {"margin": 0.1, "all methods": {"on_each_member's_sign": {"agree": 5, "disagree": 0}, "on_each_pair's_order": {"agree": 9, "disagree": 0, "too_close_to_tell": 1}}, "HSE06+rVV10 against r²SCAN+rVV10": {"on_each_member's_sign": {"agree": 5, "disagree": 0}, "on_each_pair's_order": {"agree": 9, "disagree": 0, "too_close_to_tell": 1}, "mean_difference": 0.166, "mean_absolute_difference_as_percent_of_the_mean_size": 6.9, "mean_absolute_difference_in_changes_between_members_as_percent_of_their_mean_size": 11.0}, "rev-vdW-DF2 against r²SCAN+rVV10": {"on_each_member's_sign": {"agree": 5, "disagree": 0}, "on_each_pair's_order": {"agree": 9, "disagree": 0, "too_close_to_tell": 1}, "mean_difference": -0.204, "mean_absolute_difference_as_percent_of_the_mean_size": 8.5, "mean_absolute_difference_in_changes_between_members_as_percent_of_their_mean_size": 4.8}, "RPBE against r²SCAN+rVV10": {"on_each_member's_sign": {"agree": 5, "disagree": 0}, "on_each_pair's_order": {"agree": 9, "disagree": 0, "too_close_to_tell": 1}, "mean_difference": -0.444, "mean_absolute_difference_as_percent_of_the_mean_size": 18.5, "mean_absolute_difference_in_changes_between_members_as_percent_of_their_mean_size": 13.2}}}]}